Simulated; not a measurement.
{"formula": "Ba4PbTi3O12", "space_group": "Im-3m", "property": "band gap", "method": {"name": "HSE06, without phonons or spin–orbit coupling, but for the values that name the coupling", "program": "dft", "known_error": "In our tests on 25 oxides of early transition metals to which it gave 2 to 4 eV, HSE06 missed the measured gap, mostly an edge of absorption, by 0.4 eV on average, and was usually too wide."}, "notes": ["Whether the gap is direct is left open, since the calculated cell is nearly 4 copies of a smaller one, whose bands it folds together.", "The change that spin–orbit coupling makes to the gap is from HSE06 made self-consistent with it."], "values": {"band_gap_eV": 2.93, "gap_type": null, "least_direct_gap_eV": null, "band_gap_with_spin_orbit_eV": 2.95}, "structure": {"cell": {"a": 8.13}, "sites": [["Ba", "8c", 0.25, 0.25, 0.25], ["Pb", "2a", 0, 0, 0], ["Ti", "6b", 0, 0.5, 0.5], ["O", "12d", 0.25, 0, 0.5], ["O", "12e", 0.2628, 0, 0]], "relaxed_in": "r²SCAN", "starting_structure": "a calculated one from the Alexandria database"}, "ground_state": {"method": "r²SCAN", "program": "dft", "energy_above_hull_meV_per_atom": 20, "band_gap_eV": 1.96, "band_gap_with_spin_orbit_eV": 1.98, "magnetic_order": "none"}, "run_times": {"this_property": ["HSE06 single point (20 atoms, 32 k-points): 16 s on 16 vCPUs (Intel Xeon).", "HSE06 single point with band energies (20 atoms, 3×3×3 k-mesh, bands at 1 k-point): 8 s on 16 vCPUs (AMD EPYC).", "HSE06+SOC single point with band energies (20 atoms, 3×3×3 k-mesh, bands at 1 k-point): 97 s on 32 vCPUs (Intel Xeon).", "Together these used 58 vCPU-minutes."]}}